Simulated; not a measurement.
{"formula": "HgIn2Se4", "space_group": "I-4", "property": "relaxed structure and ground state", "method": {"name": "optB86b-vdW", "program": "VASP 6.6.1", "in_general": "The crystal is relaxed with density functional theory in VASP, a plane-wave PAW code, using optB86b-vdW, a nonlocal van der Waals functional, with spin. DFT starts from a learned potential's guess (PET-MAD or PET-OMat) where that lies near the starting structure, and from the starting structure too where the guess goes far. A few collinear magnetic orders are tried wherever a moment survives, and the relaxation keeps the starting symmetry unless such an order lowers it. All this is at 0 K, for perfectly ordered crystals, without zero-point energy, spin–orbit coupling or a Hubbard U. VASP gives the energies, forces and stresses, and our own optimiser moves the atoms and the cell, with the stress corrected for the finite cutoff."}, "values": {"volume_Å3_per_atom": 28.85, "density_g_per_cm3": 6.14, "formation_energy_eV_per_atom": -0.422, "band_gap_eV": 0.47, "least_direct_gap_eV": 0.47, "magnetic_order": "none"}, "structure": {"cell": {"a": 5.891, "c": 11.638}, "sites": [["Hg", "2a", 0, 0, 0], ["In", "2b", 0, 0, 0.5], ["In", "2c", 0, 0.5, 0.25], ["Se", "8g", 0.2177, 0.2718, 0.6407]], "relaxed_in": "optB86b-vdW", "starting_structure": "a measured one from the Crystallography Open Database", "before_relaxation": {"space_group": "I-4", "cell": {"a": 5.764, "c": 11.8}, "sites": [["Hg", "2a", 0, 0, 0], ["In", "2b", 0, 0, 0.5], ["In", "2c", 0, 0.5, 0.25], ["Se", "8g", 0.23, 0.27, 0.637]]}}, "measured": ["Measured at an unlisted temperature: a = 5.764 Å and c = 11.800 Å (Hahn et al., Zeitschrift für anorganische und allgemeine Chemie 279, 241, 1955; COD 1537377). The relaxed volume is 3.0% larger. In the measured cell, the relaxed fractional coordinates put every atom within 0.09 Å of its measured place."], "notes_on_the_results": {"notes": ["Relaxed HgIn₂Se₄: space group I-4, 7 atoms in the primitive cell, 28.85 Å³ per atom, 6.14 g/cm³", "Neighbours: Hg has 4 Se at 2.69 Å [HgSe₄ tetrahedron, angles 105 to 112°]. In1 has 4 Se at 2.62 Å [InSe₄ tetrahedron, angles 103 to 113°]. In2 has 4 Se at 2.64 Å [InSe₄ tetrahedron, angles 103 to 122°]. Se has 2 In at 2.62 and 2.64 Å and 1 Hg at 2.69 Å.", "Formation energy: −0.422 eV per atom, from β-Hg (space group I4/mmm; optB86b-vdW puts this form 20 meV per atom lower than α-Hg), tetragonal In (space group I4/mmm) and trigonal Se (space group P3_121).", "Magnetism: no moments survive from a start with parallel spins.", "Band gap (optB86b-vdW): 0.47 eV, direct, at Γ."]}, "run_times": {"this_calculation": ["VASP, optB86b-vdW single point, 3 runs (7 atoms): from 32 s (3×3×3 k-mesh, spin-polarised, light settings) to 62 s (5×5×5 k-mesh) on 16 vCPUs (AMD EPYC), summing to 2.5 min.", "The learned potential PET-OMat, finite-difference Hessian to precondition DFT's relaxation (7 atoms): 10 s on 4 vCPUs (AMD EPYC).", "VASP, optB86b-vdW relaxation (7 atoms, 4×4×4 k-mesh, 4 steps): 2.2 min on 16 vCPUs (Intel Xeon).", "VASP, optB86b-vdW single point with band energies (7 atoms, 5×5×5 k-mesh, bands at 100 k-points): 2.0 min on 16 vCPUs (AMD EPYC).", "Together these used 1.8 vCPU-hours."]}}